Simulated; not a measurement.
{"material": "amorphous SiO₂/largely crystalline HfO₂ with an oxide layer of Pr, at 10.9×10¹⁴ cations/cm²", "family": "thinner and thicker dipole layers between amorphous silica and largely crystalline hafnia", "design": {"dopant": "Pr", "codopant": null, "share": 50, "cations": 12}, "added_cations_1e14_per_cm2": {"Pr": 10.88}, "method": "Learned potentials made this structure. NEP89 quenched the two films, and PET-MAD relaxed them, and then, with every mass set to 25 u, melted the middle of the stack at 5000 K, held it at 3200 K for 4.5 ps, cooled it to 1400 K in 9 ps and then to 100 K, and relaxed it. r²SCAN in our DFT code at 500 eV (PAW, Γ point, dipole correction) then relaxed it for up to 12 steps, towards 0.12 eV/Å. Atoms tagged 0 stayed where the potentials put them, and those tagged 2 moved as one body. The undoped stacks' and crystalline oxides' values were calculated beforehand in our DFT code, with the same PAW files. A threshold shift is the vacuum step of a blank, which is the same stack with a layer of HfO₂, less this stack's. The learned potential is poor for open 4f shells, so it melted La in place of Pr, and only the DFT relaxation tells the two apart. There Pr is trivalent, with its 4f electrons held in the core, so their levels are left out of the gap. The blank's layer has as many cations as this one. What HSE06 adds to the blank is taken from a blank with eight. No cell was tested for whether bonds still join the silica to the hafnia.", "check_against_measurements": "At this dose the method failed its check. With La, Al and Y, mean shifts from the blank were 0.37 V off, where predicting no shift gives 0.29, though the three came out in the measured order. From the stack with no layer, which wasn't the check's zero, they were 0.20 V off. The measured values were interpolated or scaled from other doses, and the other elements and quantities are unchecked at this one. No measured shift was compared for Pr.", "limits": "There is no silicon channel, gate metal or fixed charge, and the layer was put at the interface by hand. The potentials have no explicit long-range electrostatics. PET-MAD's energies favour large dipoles more than r²SCAN's do, so it probably exaggerates differences between layers. The slab's free faces can set its gap. The melt's height is fixed by an assumed volume for each oxide, which the added thickness mostly repeats.", "note": "This is one small glass. Its step scatters from glass to glass by 0.6 to 1.2 V, depending on the layer, so only the mean of many is a prediction. A state's shares are as our DFT code divides it among the atoms, and another division would give other shares.", "caution": "Some of these results are doubtful; see the notes after them.", "zero_of_the_shifts": "The blank only adds HfO₂ to HfO₂, which should shift nothing, yet its vacuum step lies 0.41 ± 0.05 V from that of the stack with no layer, for an unknown cause. So the zero of these shifts is unsure by about that much, and those from the blank were mostly more negative than the measured ones.", "threshold_shift_of_all_cells_V": {"mean": -0.858, "standard_error": 0.08, "cells": 127, "mean_from_the_stack_with_no_layer": -0.445}, "r2SCAN": {"vacuum_step_hafnia_less_silica_eV": 0.988, "slab_gap_eV": 3.168, "highest_filled_state_shares": {"Si": 0.0, "O": 0.95, "Hf": 0.05, "Pr": 0.0}, "lowest_empty_state_shares": {"Si": 0.37, "O": 0.62, "Hf": 0.0, "Pr": 0.01}, "threshold_shift_V": -2.708, "largest_force_left_eV_per_angstrom": 0.09, "dopants": {"Pr": {"effective_coordination_number": 5.45, "oxygen_bond_angstrom": 2.422, "share_of_its_oxygens_on_Si": 0.56, "share_of_its_oxygens_on_Hf": 0.48}}, "Si_O_Si_bridges": 38, "oxygens_on_one_Si": 20, "O_O_bonds": 0}, "structure_from_the_learned_potentials": {"cell_angstrom": [10.5, 10.5, 31.0], "elements": "Si O O Si Si O O O O Si O O O Si O Si O Si O O O O Si O Si Si Si Si O O Si O O O Si Si Si Si O O O O Si O O O Si O O O O O O O O Si O O O O O O O O O Si O Si O Si O Si O O O Hf O O Hf O Hf Hf Hf O O Hf Hf O Hf O O O Hf O Hf O O O O O Hf Hf O O Hf O Hf O O O O O O Hf Hf O O Hf O O O O O Hf O Hf O O O Hf O Hf O O O Hf Hf O O Hf O O O O Pr O O Pr O Pr Pr O O O Pr O O Pr Pr O O O Pr O O Pr Pr O Pr O O O Pr O", "tags": "011110101110101011011100011100110011010010000101001111111101111000100001212211212121211222211211112122212211112111122122121122222212211212112121111111111111111111111111111111", "positions_angstrom": [[6.169, 8.598, 8.452], [1.875, 3.171, 12.601], [9.809, 3.23, 9.636], [1.253, 7.888, 9.752], [6.763, 0.099, 15.161], [3.147, 6.063, 6.693], [0.455, 4.218, 14.688], [7.966, 6.501, 5.949], [3.96, 8.87, 12.235], [1.104, 9.961, 14.231], [6.929, 0.683, 16.666], [3.481, 0.656, 8.112], [4.973, 4.891, 11.161], [1.668, 5.991, 7.383], [6.981, 9.372, 11.934], [1.436, 3.488, 6.084], [5.158, 0.258, 14.726], [2.745, 9.642, 11.639], [7.749, 8.847, 8.643], [7.464, 6.338, 20.189], [5.147, 1.103, 10.122], [0.877, 7.231, 11.167], [9.06, 3.06, 6.429], [9.16, 4.525, 7.074], [2.323, 1.757, 8.3], [9.072, 3.878, 10.947], [6.412, 4.953, 11.834], [0.124, 6.262, 12.238], [2.502, 4.258, 5.07], [5.231, 5.897, 5.293], [8.993, 8.031, 9.195], [7.545, 4.395, 10.761], [0.892, 1.212, 8.822], [1.892, 6.64, 8.863], [6.971, 7.987, 11.17], [3.851, 0.037, 15.713], [6.396, 6.218, 6.437], [1.726, 4.274, 13.733], [6.425, 4.864, 7.374], [9.197, 1.808, 7.463], [6.683, 4.375, 13.322], [5.918, 7.503, 7.292], [6.14, 3.351, 6.797], [2.119, 2.193, 6.748], [5.834, 2.175, 7.866], [3.018, 2.602, 9.63], [3.899, 4.96, 5.72], [6.586, 6.656, 12.053], [10.445, 3.09, 5.489], [4.702, 3.563, 6.048], [0.426, 0.947, 14.202], [1.366, 9.672, 12.561], [10.094, 5.033, 11.348], [9.004, 2.776, 12.157], [5.797, 7.994, 9.942], [3.907, 1.934, 10.922], [4.766, 2.351, 12.192], [9.135, 0.838, 10.088], [7.493, 2.953, 5.914], [2.836, 0.741, 11.326], [8.485, 7.6, 10.659], [10.48, 8.698, 9.181], [9.579, 6.771, 13.282], [9.209, 6.753, 8.28], [0.376, 6.528, 6.462], [5.028, 0.92, 8.531], [2.424, 8.922, 10.163], [9.854, 1.72, 8.945], [5.696, 10.062, 8.031], [9.309, 6.097, 6.832], [1.32, 4.409, 7.443], [3.861, 5.908, 15.151], [7.296, 10.115, 24.112], [2.096, 0.44, 18.733], [2.043, 2.38, 25.877], [5.547, 3.751, 24.402], [5.446, 7.387, 17.939], [9.123, 8.935, 22.299], [3.798, 6.335, 25.505], [2.095, 8.833, 22.246], [2.046, 3.75, 24.404], [7.582, 2.182, 18.169], [9.046, 9.001, 24.405], [3.506, 3.798, 19.852], [5.549, 5.19, 25.928], [9.328, 10.29, 20.606], [0.493, 7.313, 21.834], [7.295, 7.589, 23.92], [0.298, 6.336, 25.505], [0.294, 7.588, 23.92], [9.046, 7.631, 25.878], [5.619, 8.627, 22.228], [3.382, 7.815, 17.828], [5.548, 10.44, 25.927], [8.976, 4.92, 20.599], [8.693, 1.347, 21.562], [9.144, 6.433, 22.063], [9.13, 3.803, 22.253], [2.043, 7.63, 25.88], [1.443, 8.391, 17.629], [2.046, 9.0, 24.406], [7.298, 6.336, 25.504], [3.791, 7.588, 23.921], [0.122, 3.555, 20.051], [0.296, 1.087, 25.502], [0.296, 10.114, 24.114], [0.148, 2.515, 21.794], [0.685, 0.697, 21.164], [2.893, 6.873, 15.958], [6.298, 1.204, 19.423], [0.292, 2.338, 23.918], [2.295, 6.233, 21.859], [3.887, 0.798, 20.864], [1.582, 4.611, 18.866], [7.515, 7.708, 21.709], [9.046, 10.439, 25.928], [3.79, 2.338, 23.919], [3.669, 4.429, 21.702], [0.298, 4.865, 24.115], [2.047, 10.439, 25.929], [3.424, 8.503, 19.899], [5.544, 2.381, 25.874], [8.419, 5.511, 15.513], [3.846, 7.648, 21.719], [2.049, 5.188, 25.93], [3.797, 1.087, 25.503], [9.044, 2.381, 25.874], [3.797, 4.864, 24.115], [5.544, 7.631, 25.876], [9.047, 3.752, 24.402], [8.961, 7.924, 17.523], [7.297, 1.088, 25.501], [3.796, 10.114, 24.115], [1.825, 3.065, 17.738], [7.747, 3.806, 19.371], [5.546, 9.002, 24.404], [2.334, 10.186, 20.538], [7.292, 2.34, 23.918], [5.378, 3.518, 22.221], [0.019, 7.514, 18.583], [9.048, 5.19, 25.928], [5.16, 5.296, 15.897], [7.297, 4.867, 24.112], [5.891, 3.107, 17.354], [0.501, 1.267, 17.26], [4.823, 6.037, 21.114], [0.189, 6.088, 20.124], [7.017, 9.113, 17.99], [2.604, 9.995, 14.849], [5.653, 5.305, 18.828], [0.054, 6.702, 15.521], [7.405, 1.196, 14.113], [3.086, 5.986, 18.584], [9.091, 2.556, 16.806], [8.8, 3.421, 14.743], [4.456, 6.592, 13.813], [0.304, 8.701, 20.258], [0.504, 1.487, 11.942], [7.057, 1.122, 11.792], [1.56, 5.782, 12.997], [7.132, 9.042, 15.245], [3.104, 4.481, 14.618], [3.7, 6.644, 11.698], [4.219, 9.626, 16.982], [7.64, 9.144, 20.271], [4.014, 1.799, 18.603], [6.212, 1.351, 21.735], [0.198, 8.891, 14.914], [5.09, 2.984, 15.085], [9.099, 0.587, 18.73], [0.424, 5.716, 17.637], [1.926, 3.505, 22.281], [6.895, 6.784, 14.61], [3.542, 1.573, 16.156]]}, "structure_after_r2SCAN": {"cell_angstrom": [10.5, 10.5, 31.0], "elements": "Si O O Si Si O O O O Si O O O Si O Si O Si O O O O Si O Si Si Si Si O O Si O O O Si Si Si Si O O O O Si O O O Si O O O O O O O O Si O O O O O O O O O Si O Si O Si O Si O O O Hf O O Hf O Hf Hf Hf O O Hf Hf O Hf O O O Hf O Hf O O O O O Hf Hf O O Hf O Hf O O O O O O Hf Hf O O Hf O O O O O Hf O Hf O O O Hf O Hf O O O Hf Hf O O Hf O O O O Pr O O Pr O Pr Pr O O O Pr O O Pr Pr O O O Pr O O Pr Pr O Pr O O O Pr O", "tags": "011110101110101011011100011100110011010010000101001111111101111000100001212211212121211222211211112122212211112111122122121122222212211212112121111111111111111111111111111111", "positions_angstrom": [[6.169, 8.598, 8.452], [1.962, 3.01, 12.388], [9.745, 3.229, 9.561], [1.278, 7.891, 9.756], [6.424, -0.039, 15.031], [3.147, 6.063, 6.693], [0.504, 3.995, 14.47], [7.966, 6.501, 5.949], [3.887, 8.856, 12.222], [0.829, 9.813, 14.111], [6.382, 0.568, 16.536], [3.481, 0.656, 8.112], [5.083, 4.936, 11.145], [1.668, 5.991, 7.383], [6.975, 9.479, 11.853], [1.436, 3.488, 6.084], [4.826, 0.021, 14.576], [2.691, 9.628, 11.599], [7.749, 8.847, 8.643], [6.871, 6.008, 20.101], [5.106, 1.125, 10.118], [1.035, 7.207, 11.186], [9.06, 3.06, 6.429], [9.16, 4.525, 7.074], [2.323, 1.757, 8.3], [9.119, 3.915, 10.904], [6.498, 5.05, 11.859], [0.266, 6.138, 12.154], [2.502, 4.258, 5.07], [5.231, 5.897, 5.293], [8.981, 8.022, 9.217], [7.65, 4.574, 10.759], [0.892, 1.212, 8.822], [1.892, 6.64, 8.863], [6.97, 8.046, 11.2], [3.558, -0.166, 15.623], [6.396, 6.218, 6.437], [1.807, 4.071, 13.564], [6.425, 4.864, 7.374], [9.197, 1.808, 7.463], [6.78, 4.384, 13.304], [5.918, 7.503, 7.292], [6.14, 3.351, 6.797], [2.119, 2.193, 6.748], [5.834, 2.175, 7.866], [3.009, 2.624, 9.6], [3.899, 4.96, 5.72], [6.599, 6.75, 12.144], [10.445, 3.09, 5.489], [4.702, 3.563, 6.048], [0.149, 0.804, 14.102], [1.253, 9.645, 12.444], [10.296, 4.968, 11.164], [8.991, 2.795, 12.095], [5.809, 7.99, 9.945], [3.834, 1.949, 10.942], [4.75, 2.335, 12.185], [9.163, 0.827, 10.088], [7.493, 2.953, 5.914], [2.784, 0.723, 11.282], [8.473, 7.615, 10.679], [10.475, 8.671, 9.218], [9.698, 6.574, 13.186], [9.209, 6.753, 8.28], [0.376, 6.528, 6.462], [5.028, 0.92, 8.531], [2.43, 8.959, 10.088], [9.854, 1.72, 8.945], [5.696, 10.062, 8.031], [9.309, 6.097, 6.832], [1.32, 4.409, 7.443], [3.849, 5.688, 15.073], [6.701, 9.727, 23.963], [1.577, 0.034, 18.543], [1.447, 1.992, 25.729], [4.951, 3.363, 24.254], [4.929, 7.156, 17.905], [8.581, 8.573, 22.13], [3.203, 5.946, 25.356], [1.496, 8.486, 22.086], [1.451, 3.362, 24.256], [7.092, 1.923, 18.101], [8.45, 8.613, 24.256], [2.942, 3.483, 19.704], [4.953, 4.801, 25.78], [8.768, 9.933, 20.467], [-0.104, 6.994, 21.666], [6.699, 7.201, 23.772], [-0.297, 5.948, 25.356], [-0.302, 7.2, 23.772], [8.45, 7.243, 25.73], [5.016, 8.281, 22.088], [2.914, 7.525, 17.764], [4.952, 10.051, 25.779], [8.416, 4.603, 20.506], [8.115, 0.986, 21.405], [8.567, 6.095, 21.94], [8.549, 3.439, 22.116], [1.448, 7.241, 25.732], [0.89, 7.918, 17.351], [1.45, 8.612, 24.258], [6.702, 5.948, 25.356], [3.195, 7.2, 23.773], [-0.434, 3.251, 19.932], [-0.299, 0.699, 25.354], [-0.299, 9.726, 23.966], [-0.429, 2.171, 21.649], [0.118, 0.366, 20.988], [2.714, 6.54, 15.811], [5.775, 0.815, 19.236], [-0.303, 1.95, 23.77], [1.686, 5.876, 21.693], [3.333, 0.456, 20.695], [1.033, 4.288, 18.733], [6.918, 7.382, 21.572], [8.451, 10.051, 25.78], [3.194, 1.95, 23.77], [3.089, 4.056, 21.578], [-0.298, 4.477, 23.967], [1.451, 10.05, 25.78], [2.838, 8.154, 19.772], [4.948, 1.993, 25.725], [8.544, 5.41, 15.405], [3.243, 7.281, 21.599], [1.454, 4.8, 25.781], [3.201, 0.699, 25.354], [8.448, 1.993, 25.726], [3.201, 4.476, 23.966], [4.948, 7.242, 25.728], [8.451, 3.364, 24.254], [8.262, 7.653, 17.491], [6.702, 0.699, 25.353], [3.2, 9.726, 23.966], [1.237, 2.708, 17.639], [7.186, 3.495, 19.32], [4.95, 8.614, 24.255], [1.773, 9.859, 20.379], [6.696, 1.952, 23.769], [4.79, 3.12, 22.062], [-0.608, 7.166, 18.384], [8.452, 4.801, 25.78], [5.132, 5.124, 15.879], [6.702, 4.478, 23.964], [5.355, 2.906, 17.426], [-0.078, 0.895, 17.149], [4.235, 5.677, 21.019], [-0.414, 5.781, 19.949], [6.383, 8.992, 17.929], [2.293, 9.799, 14.792], [5.115, 5.018, 18.774], [0.217, 6.483, 15.378], [7.035, 1.192, 14.094], [2.578, 5.675, 18.406], [8.556, 2.319, 16.678], [8.767, 3.36, 14.65], [4.472, 6.492, 13.827], [-0.258, 8.372, 20.039], [0.429, 1.393, 11.88], [6.954, 1.227, 11.78], [1.702, 5.617, 12.886], [6.924, 8.956, 15.124], [3.182, 4.243, 14.463], [3.724, 6.623, 11.726], [3.863, 9.397, 16.901], [7.019, 8.868, 20.179], [3.471, 1.513, 18.497], [5.668, 0.968, 21.599], [-0.088, 8.723, 14.74], [4.985, 2.698, 15.158], [8.565, 0.283, 18.58], [-0.07, 5.39, 17.474], [1.347, 3.131, 22.135], [6.865, 6.648, 14.767], [3.287, 1.376, 16.059]]}, "notes_on_the_results": {"known_limit": "Where our DFT code holds a lanthanide's 4f shell in the core, it uses pslibrary's PAW files with an added f projector. That projector was set by agreement with VASP, so a repeat in VASP isn't wholly independent. "}, "run_times": ["melt and quench of 2 cells with the learned potential PET-MAD, 64 runs (174 atoms): 2,315 to 6,805 s each on 4 vCPUs (AMD EPYC, Intel Xeon).", "r²SCAN relaxation in our DFT code, 128 runs (174 atoms): 188 to 1,014 s each on 16 vCPUs (AMD EPYC, Intel Xeon).", "HSE06 single point in our DFT code, 4 runs (174 atoms): 614 to 946 s each on 16 vCPUs (AMD EPYC, Intel Xeon)."]}